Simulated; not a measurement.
{"formula": "CaLa2MnO6", "space_group": "R-3", "property": "magnetic ground state among collinear orders", "method": {"name": "r²SCAN+U (U = 1.7 eV on Mn)", "program": "dft", "known_error": "On oxides and halides with a U in our tests, it told rightly whether a magnet has a net moment or is an antiferromagnet in 158 of 184, missed measured ordered moments by 0.3 μB on average, and gave an order to 10 of 11 that really have none. Its competing phases and elements may have used any of our builds. Put on one zero, their energies agreed within 0.13 meV per atom in nine of ten, but about one magnetic run in fifty ended in another state."}, "notes": ["The moments are spins alone, and a site's is that within a sphere whose radius is about 0.4 of its atom's shortest bond.", "In our tests on oxides, the gap in r²SCAN with a U missed measured ones by 0.5 eV on average, and was about as often too wide as too narrow."], "caution": "Some of these results are doubtful; see the notes after them.", "values": {"magnetic_order": "antiferromagnetic", "kind_of_order_is_decided_in_this_method": true, "net_moment_μB_per_formula_unit": 0.0, "site_moments_μB": {"Mn": [2.61, -2.61]}, "list_of_orders": [{"order": "the ground state's order (spins opposed in 2/3 of the Mn–Mn pairs at 5.61 Å)", "energy_meV_per_magnetic_atom": -1.9}, {"order": "spins opposed in all of the Mn–Mn pairs at 5.61 Å", "energy_meV_per_magnetic_atom": -1.8}, {"order": "spins opposed in 1/3 of the Mn–Mn pairs at 5.61 Å", "energy_meV_per_magnetic_atom": -1.4}, {"order": "parallel spins", "energy_meV_per_magnetic_atom": 0}]}, "structure": {"cell": {"a": 5.783, "c": 13.513}, "sites": [["Ca", "3a", 0, 0, 0], ["La", "6c", 0, 0, 0.2577], ["Mn", "3b", 0, 0, 0.5], ["O", "18f", 0.0385, 0.4309, 0.2478]], "relaxed_in": "r²SCAN+U (U = 1.7 eV on Mn)", "starting_structure": "a calculated one from the Materials Project"}, "ground_state": {"method": "r²SCAN+U", "program": "dft", "energy_above_hull_meV_per_atom": 13}, "notes_on_the_results": {"notes": ["By their coarse meshes of k-points, the list's energies can be several meV off.", "The crystal lies 13 meV per atom above another structure of this formula, one from our own calculations in space group P2_1/c.", "Spins are opposed in 2/3 of the Mn–Mn pairs at 5.61 Å and in 2/3 at 5.78 Å. The spins form alternating (012) layers, 4.0 Å apart.", "This is the lowest state found from five collinear starts. The list's distances and energies, per Mn, are from rougher runs with fewer k-points, on the structure relaxed from parallel spins. With the full k-points, and relaxed only where that promised a gain, this state lies 1.9 meV per Mn below parallel spins. Relaxing this order promised next to no gain, so its structure is the one to which the parallel start relaxed. The list leaves out the state without moments, which lies at +3446."]}}